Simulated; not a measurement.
{"formula": "NaTlCaCl4", "space_group": "Imma", "property": "spin–orbit splittings at the band edges", "method": {"name": "r²SCAN with spin–orbit coupling", "program": "dft", "known_error": "In our tests on 11 semiconductors with no atom heavier than tellurium, r²SCAN's split-off energies were typically 5% under the measured ones (in Carrier and Wei, arXiv:cond-mat/0403409), while its gaps are usually too narrow, and its spin splittings have had only one test against measurement (Sakano et al., arXiv:1205.3005)."}, "notes": ["The bands, and so the gap, were made self-consistent with spin–orbit coupling, with no atom moved.", "The crystal has an inversion, which with time reversal keeps every level twofold, so no band's spins are split.", "The ground state's gap with the coupling is from another run, whose band edges were sought in another way.", "Coordinates of k are in the reciprocal axes of the conventional cell.", "The remaining notes are on the crystal's structure and ground state.", "Without spin–orbit coupling, the gap in r²SCAN+rVV10 of a halide of Tl or Pb is typically about 10% too narrow.", "With spin–orbit coupling a gap in r²SCAN+rVV10 is usually too narrow, so it needn't be nearer the real one than the gap without."], "caution": "The crystal's structure or ground state is in some doubt; see the notes after the results.", "values": {"r²SCAN_gap_without_the_coupling_eV": 4.71, "r²SCAN_gap_with_the_coupling_eV": 4.33, "valence_top_at": "near k = (0.48, 0.48, 0.5)", "conduction_bottom_at": "near k = (0.08, 0, 0)", "valence_spin_splitting_meV": 0, "valence_spin_splitting_coefficient_α_eV_Å": 0, "conduction_spin_splitting_meV": 0, "conduction_spin_splitting_coefficient_α_eV_Å": 0}, "structure": {"cell": {"a": 8.428, "b": 9.609, "c": 10.014}, "sites": [["Na", "4a", 0, 0, 0], ["Tl", "4e", 0, 0.25, 0.686], ["Ca", "4c", 0.25, 0.25, 0.25], ["Cl", "8h", 0, 0.0663, 0.2673], ["Cl", "8i", 0.2036, 0.25, -0.0169]], "relaxed_in": "r²SCAN+rVV10", "starting_structure": "a calculated one from the Alexandria database"}, "ground_state": {"method": "r²SCAN+rVV10", "program": "dft", "energy_above_hull_meV_per_atom": 65, "magnetic_order": "none"}, "notes_on_the_results": {"notes": ["Without the coupling, neither edge is a threefold level that lies clear of the other bands, so no split-off energy is given.", "The remaining notes are on the crystal's structure and ground state.", "The crystal's relaxation moved far from the starting structure."]}, "run_times": {"this_property": ["r²SCAN single point, 2 runs (14 atoms): 10 s (3×3×3 k-mesh) and 20 s (96 k-points) on 4 vCPUs (Intel Xeon).", "r²SCAN single point with band energies, 2 runs (14 atoms, 3×3×3 k-mesh): 10 s (bands at 56 k-points) and 11 s (bands at 70 k-points) on 16 vCPUs (Intel Xeon).", "r²SCAN single point with band energies (14 atoms, 3×3×3 k-mesh, bands at 30 k-points): 19 s on 4 vCPUs (Intel Xeon).", "r²SCAN+SOC single point with band energies (14 atoms, 3×3×3 k-mesh, with a search for the band edges over many further k-points): 20 s on 16 vCPUs (Intel Xeon).", "Together these used 14 vCPU-minutes."]}}